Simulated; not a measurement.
{"formula": "YOF", "space_group": "Fddd", "property": "lattice thermal conductivity", "of": {"temperature_K": 300}, "method": {"name": "harmonic phonons by finite displacements in r²SCAN", "program": "Our DFT code for the forces and phonopy 4.13 for the interpolation, with our own scripts for the force constants and sums", "known_error": "In our tests of r²SCAN, 11 of 136 crystals with a measured structure had an imaginary mode, and in 7 crystals whose lowest mode was at 20i to 73i cm⁻¹, VASP's lay within 9 cm⁻¹ of it."}, "notes": ["The remaining notes are on the crystal's structure and ground state.", "The gap in r²SCAN is typically 20 to 30% too narrow, by our tests."], "caution": "Some of these results are doubtful; see the notes after them.", "values": {"conductivity_W_per_m_K": null}, "structure": {"origin_choice": 2, "cell": {"a": 7.367, "b": 8.742, "c": 10.716}, "sites": [["Y", "16f", 0.125, 0.4248, 0.125], ["O", "16g", 0.125, 0.125, 0.4919], ["F", "16c", 0, 0, 0]], "relaxed_in": "r²SCAN", "starting_structure": "a calculated one from the Open Quantum Materials Database"}, "ground_state": {"method": "r²SCAN", "program": "our DFT code", "energy_above_hull_meV_per_atom": 64, "magnetic_order": "none"}, "notes_on_the_results": {"notes": ["No conductivity was calculated, since the Boltzmann equation needs every phonon to be real.", "There are imaginary modes at 6 of the 8 wavevectors that were calculated. The lowest calculated mode is 104i cm⁻¹ at Γ. It has 75% of its kinetic energy on F and 22% on Y. F moves furthest. So the crystal would distort at 0 K, unless zero-point motion prevents it. Heat can make such a structure stable, which harmonic phonons can't show.", "The remaining notes are on the crystal's structure and ground state.", "The crystal lies 64 meV per atom above another structure of this formula, a measured one (COD 2106385) in space group R-3m."]}, "run_times": {"this_property": ["Our DFT code, r²SCAN single point, 51 runs: from 6 s (12 atoms, 4×4×4 k-mesh) to 43 s (24 atoms, 32 k-points) on 4 vCPUs (AMD EPYC), summing to 21 min.", "Our DFT code, r²SCAN single point, 19 runs (48 atoms, 16 k-points): 14 to 23 s each on 16 vCPUs (AMD EPYC), summing to 6.1 min.", "Our DFT code, r²SCAN DFPT permittivity and Born charges with their ground state (12 atoms, 4×4×4 k-mesh, further k-points of its own for the field's response): 9 s on 16 vCPUs (AMD EPYC).", "phonopy, phonon spectrum and thermal properties from given force constants (12 atoms): 5 s on 4 vCPUs (AMD EPYC).", "phonopy, phonon density of states from given force constants (12 atoms): 3 s on 4 vCPUs (AMD EPYC).", "Together these used 3.1 vCPU-hours."]}}